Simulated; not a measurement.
{"formula": "ZnSnO3", "space_group": "R3c", "property": "spontaneous polarisation and its reversal", "method": {"name": "r²SCAN, by the Berry phase along a path from a relaxed non-polar structure, at 0 K", "program": "Our DFT code, with our own scripts for that structure, the path, the branch and the barrier", "known_error": "In our tests on 22 ferroelectric phases, the polarisation at 0 K was typically 28% from the one measured at finite temperature and usually too high, by half or more in all five with barriers under 5 meV per atom. At worst it was 6.6 times the measured one in SrBi₂Ta₂O₉ and 3.5 times in Sn₂P₂S₆, or 1.9 and 2.3 times other published values, which we took up only after seeing those misses. No measurement tests the barrier or the field."}, "notes": ["The polarisation is the change from the reference, a non-polar structure halfway to the reversed crystal, on the one branch that the Berry phase follows over 6 points of a path from there to the crystal, which are interpolated and not relaxed. It is the charge that this route carries, and one that moves other atoms, or turns whole molecules, can give another size or the opposite sign.", "The reference was relaxed with its symmetry held, and is given with its own axes, origin and order of sites.", "The shifts of the crystal's sites run from the reference to the crystal, and are measured from the mean of the O atoms.", "The reference is the top of the path. Another route could be easier.", "The ideal field comes from the path's steepest slope of the energy against the polarisation, with the whole crystal turning over at once. Real crystals switch at far lower fields, by moving the walls between domains, if they don't break down first.", "Of two possible references that were found, DFT was given only the one that a learned potential, PET-OMat, chose after relaxing each itself. No value here is the potential's.", "Where a cation has a lone pair, as Pb, Bi and Sn can, r²SCAN can greatly overstate the polar distortion, as it did in PbTiO₃ and Sn₂P₂S₆.", "The values leave out spin–orbit coupling.", "The remaining notes are on the crystal's structure and ground state.", "The gap of an oxide of Zn, Cd, In or tetravalent Sn in r²SCAN is often half the real one."], "caution": "The crystal's structure or ground state is in some doubt; see the notes after the results.", "structure": {"cell": {"a": 5.27, "c": 14.021}, "sites": [["Zn", "6a", 0, 0, 0], ["Sn", "6a", 0, 0, 0.2179], ["O", "18b", 0.0358, 0.3569, 0.2876]], "relaxed_in": "r²SCAN", "starting_structure": "a calculated one from the Materials Project"}, "values": {"spontaneous_polarisation_μC_per_cm2": 55.1, "switching_barrier_upper_bound_meV_per_atom": 18.3, "polar_well_depth_upper_bound_meV_per_atom": 18.3, "ideal_switching_field_upper_bound_MV_per_cm": 7.4, "its_components_along_the_axes_μC_per_cm2": {"c": 55.1}, "quanta_between_branches_μC_per_cm2": {"c": 200}, "shifts_along_the_polarisation_Å": {"Zn": 0.64, "Sn": 0.19, "O": 0.0}, "reference_band_gap_eV": 2.02, "reference_energy_above_the_crystal_meV_per_atom": 18.3, "reference_structure": {"space_group": "R-3c", "cell": {"a": 5.305, "c": 14.041}, "sites": [["Zn", "6a", 0, 0, 0.25], ["Sn", "6b", 0, 0, 0], ["O", "18e", 0.3611, 0, 0.25]]}}, "ground_state": {"method": "r²SCAN", "program": "our DFT code", "energy_above_hull_meV_per_atom": 32, "magnetic_order": "none"}, "notes_on_the_results": {"notes": ["The path has a gap at every point that was calculated.", "The remaining notes are on the crystal's structure and ground state.", "Only estimates put some other structures of this formula higher, so one may still be lower. They rest partly on a stored DFT result in VASP's r²SCAN+rVV10, shifted by a fit to the scale of our DFT code's r²SCAN, and partly on a structure that a learned potential relaxed, and DFT didn't."]}, "run_times": {"this_property": ["The learned potential PET-OMat, screening of polarisation-switching paths (10 atoms, 2 paths): 16 s on 4 vCPUs (Intel Xeon).", "Our DFT code, r²SCAN relaxation (10 atoms, 108 k-points, 6 steps): 14 s on 4 vCPUs (AMD EPYC).", "Our DFT code, r²SCAN single point (10 atoms, 7×7×7 k-mesh): 17 s on 4 vCPUs (Intel Xeon).", "Our DFT code, r²SCAN single point with band energies, 2 runs (10 atoms, 108 k-points): 3 s (bands at 3 k-points) and 5 s (bands at 65 k-points) on 4 vCPUs (AMD EPYC).", "Our DFT code, r²SCAN single point with Berry-phase polarisation, 6 runs (10 atoms, 7×7×7 k-mesh): 17 to 25 s each on 4 vCPUs (AMD EPYC), summing to 2.1 min.", "Together these used 12 vCPU-minutes."]}}